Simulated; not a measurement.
{"material": "amorphous ScYO₃ on GaAs", "family": "amorphous insulators on silicon, germanium and other cubic channels", "design": {"channel": "GaAs", "host": "Y", "guest": "Sc", "share": 0.5, "nitrogen": 0}, "what": "one periodic stack of amorphous ScYO₃ and GaAs(001), with two interfaces", "formula": "Ga48Sc26Y26As40O90", "method": "A stack is periodic, with two abrupt interfaces on GaAs(001), and has no native oxide, interlayer, hydrogen or fixed charge. Both of the channel's faces end in Ga. The insulator has just enough extra anions to take the electrons of the faces' cut bonds. The insulator was melted and quenched between the faces by the learned potential PET-MAD, with every mass set to 25 u, under restraints that keep the channel whole, its back bonds free of anions, the anions apart and the film unpolarised. Then r²SCAN relaxed it for up to about eight steps at one k-point, with the channel's inner planes held, and lined up the two sides by the potentials at their atoms. The insulator's edges are medians over 6 cells of the glass alone, which PET-MAD quenched and r²SCAN relaxed. They are from PBE0 with 1/ε∞ of exact exchange, in one snapshot of PET-MAD's zero-point and 300 K vibrations. The channel's edges are HSE06's at r²SCAN's lattice, with the valence edge raised as spin–orbit coupling raises r²SCAN's. The code is our DFT code, but for the channel's lattice and spin–orbit shift and the glass's ε∞, which are VASP's.", "check_against_measurements": {"summary": "This method failed its check, against internal photoemission from one group on 12 channels and photoemission from seven groups on silicon. Between channels, a change in the insulator's conduction edge over the channel's valence edge was 0.68 eV off (root mean square), where 0.5 was allowed and predicting no change gives 0.70. A change of insulator was 0.69 eV off for electrons, against 0.64, and 0.87 for holes, against 0.92. Without silica, both were about twice as far off as predicting no change. Against internal photoemission, the conduction edges of insulators other than silica lay 0.5 eV too low on silicon, on average, and 0.5 eV too high on germanium. Barriers for holes were 0.7 eV too high on average, and Al₂O₃'s and HfO₂'s on silicon 0.9 to 2.3 eV too high. Nine of the alloy channels weren't compared, SiGe among them. The channel's gap, which the barrier for electrons subtracts, is unchecked, as are the density, the permittivity and the bonds.", "properties": {}}, "caveats": ["The potential feels no long-range field, and it sets where the ions near the interface end up, and so the interface's dipole. Melting eight pairs again in r²SCAN moved their mean barriers by up to 0.7 eV, and the standard errors leave that out.", "A stack has a gap if r²SCAN gives it over 0.3 eV at its one k-point. The others are averaged in, and the mean is unsound if they are the majority.", "By our own rule, a cell is partly crystallised if its cations' strongest Bragg peak is over half a perfect crystal's. Glassy ones have 0.15 to 0.4 of it, and some lie between.", "The hybrid's gaps of these glasses can miss those of real films by about 2 eV either way. Silica's is 9.9 eV against a measured 8.9 (Afanas'ev and Stesmans, 2000)."], "this_stack": {"electron_barrier_ev": 2.056, "hole_barrier_ev": 2.589, "r2scan_gap_at_one_k_point_ev": 1.848}, "mean_of_all_stacks": {"electron_barrier_ev": 1.912, "hole_barrier_ev": 2.736, "percent_with_a_gap": 100.0}, "partly_crystallised": false, "strongest_bragg_peak_of_the_cations": 0.255, "mean_atom_of_the_channel_faces": {"bonds_to_insulator_anions": 2.0, "bonds_to_insulator_cations": 0.062, "bonds_along_the_face": 0.0, "share_with_under_four_bonds": 0.0}, "largest_force_left_ev_angstrom": 0.117, "quench_ps": 13.8, "structure_from_learned_potential": {"lattice_angstrom": [[11.336, 0.0, 0.0], [0.0, 11.336, 0.0], [0.0, 0.0, 31.158]], "sites_fractional": [["Ga", 0.9956, 0.9781, 0.4588], ["Ga", 0.2649, 0.2766, 0.4526], ["Ga", 0.0276, 0.542, 0.4679], ["Ga", 0.235, 0.747, 0.4632], ["Ga", 0.5034, 0.0525, 0.4545], ["Ga", 0.7452, 0.2457, 0.4513], ["Ga", 0.4859, 0.4769, 0.4529], ["Ga", 0.7753, 0.7829, 0.453], ["As", 0.1192, 0.3929, 0.4154], ["As", 0.3647, 0.1344, 0.4048], ["As", 0.1247, 0.8686, 0.4107], ["As", 0.3704, 0.627, 0.4149], ["As", 0.6304, 0.3785, 0.4064], ["As", 0.8867, 0.1248, 0.4119], ["As", 0.6153, 0.8853, 0.4141], ["As", 0.8844, 0.6323, 0.4125], ["Ga", 0.0028, 0.2555, 0.366], ["Ga", 0.2466, 0.9956, 0.3636], ["Ga", 0.0022, 0.7507, 0.363], ["Ga", 0.2504, 0.5045, 0.3659], ["Ga", 0.5023, 0.253, 0.3619], ["Ga", 0.7513, 0.0024, 0.3661], ["Ga", 0.498, 0.7503, 0.3671], ["Ga", 0.7567, 0.5058, 0.3639], ["As", 0.125, 0.125, 0.3184], ["As", 0.375, 0.375, 0.3184], ["As", 0.125, 0.625, 0.3184], ["As", 0.375, 0.875, 0.3184], ["As", 0.625, 0.125, 0.3184], ["As", 0.875, 0.375, 0.3184], ["As", 0.625, 0.625, 0.3184], ["As", 0.875, 0.875, 0.3184], ["Ga", 0.0, 0.0, 0.2729], ["Ga", 0.25, 0.25, 0.2729], ["Ga", 0.0, 0.5, 0.2729], ["Ga", 0.25, 0.75, 0.2729], ["Ga", 0.5, 0.0, 0.2729], ["Ga", 0.75, 0.25, 0.2729], ["Ga", 0.5, 0.5, 0.2729], ["Ga", 0.75, 0.75, 0.2729], ["As", 0.125, 0.375, 0.2274], ["As", 0.375, 0.125, 0.2274], ["As", 0.125, 0.875, 0.2274], ["As", 0.375, 0.625, 0.2274], ["As", 0.625, 0.375, 0.2274], ["As", 0.875, 0.125, 0.2274], ["As", 0.625, 0.875, 0.2274], ["As", 0.875, 0.625, 0.2274], ["Ga", 0.0, 0.25, 0.1819], ["Ga", 0.25, 0.0, 0.1819], ["Ga", 0.0, 0.75, 0.1819], ["Ga", 0.25, 0.5, 0.1819], ["Ga", 0.5, 0.25, 0.1819], ["Ga", 0.75, 0.0, 0.1819], ["Ga", 0.5, 0.75, 0.1819], ["Ga", 0.75, 0.5, 0.1819], ["As", 0.125, 0.125, 0.1364], ["As", 0.375, 0.375, 0.1364], ["As", 0.125, 0.625, 0.1364], ["As", 0.375, 0.875, 0.1364], ["As", 0.625, 0.125, 0.1364], ["As", 0.875, 0.375, 0.1364], ["As", 0.625, 0.625, 0.1364], ["As", 0.875, 0.875, 0.1364], ["Ga", 0.9918, 0.0076, 0.0895], ["Ga", 0.2484, 0.2536, 0.0906], ["Ga", 0.0041, 0.4983, 0.0893], ["Ga", 0.251, 0.7498, 0.0919], ["Ga", 0.5034, 0.0003, 0.0899], ["Ga", 0.7528, 0.247, 0.0876], ["Ga", 0.501, 0.4994, 0.0923], ["Ga", 0.7508, 0.7495, 0.0906], ["As", 0.1314, 0.3782, 0.0404], ["As", 0.3763, 0.1301, 0.047], ["As", 0.1254, 0.8801, 0.0498], ["As", 0.3821, 0.6278, 0.0462], ["As", 0.6159, 0.3709, 0.0455], ["As", 0.8747, 0.1254, 0.0343], ["As", 0.6354, 0.8782, 0.0437], ["As", 0.877, 0.6226, 0.0437], ["Ga", 0.0354, 0.2282, 0.992], ["Ga", 0.243, 0.0123, 0.0049], ["Ga", 0.9906, 0.7753, 0.0045], ["Ga", 0.2893, 0.4842, 0.9982], ["Ga", 0.4774, 0.2613, 0.9971], ["Ga", 0.7778, 0.96, 0.9884], ["Ga", 0.5259, 0.7337, 0.0014], ["Ga", 0.7253, 0.5075, 0.0027], ["O", 0.8726, 0.7884, 0.7811], ["O", 0.6949, 0.5657, 0.5726], ["Y", 0.2028, 0.6338, 0.693], ["O", 0.0878, 0.4041, 0.5887], ["O", 0.9475, 0.593, 0.6249], ["O", 0.8553, 0.4721, 0.694], ["Sc", 0.7475, 0.2223, 0.8062], ["Sc", 0.3891, 0.0715, 0.6235], ["Y", 0.6858, 0.2593, 0.6122], ["O", 0.1144, 0.1552, 0.8592], ["O", 0.5452, 0.3693, 0.8896], ["O", 0.4218, 0.7175, 0.7923], ["O", 0.1014, 0.1391, 0.576], ["Sc", 0.4426, 0.8867, 0.5342], ["Y", 0.9541, 0.3776, 0.7566], ["O", 0.4921, 0.7746, 0.9447], ["O", 0.627, 0.917, 0.539], ["Sc", 0.1961, 0.1936, 0.9154], ["O", 0.6469, 0.6343, 0.9792], ["Sc", 0.762, 0.0008, 0.8795], ["O", 0.7187, 0.624, 0.8151], ["O", 0.9245, 0.9251, 0.8647], ["Sc", 0.6439, 0.4788, 0.8441], ["O", 0.3437, 0.1014, 0.9127], ["O", 0.072, 0.7045, 0.9582], ["Y", 0.7923, 0.629, 0.7464], ["O", 0.4031, 0.1866, 0.8198], ["O", 0.8314, 0.1536, 0.8993], ["Y", 0.8914, 0.1094, 0.6907], ["O", 0.8662, 0.3258, 0.6079], ["Y", 0.3711, 0.7578, 0.6222], ["O", 0.7666, 0.7736, 0.6053], ["O", 0.7942, 0.7531, 0.6888], ["O", 0.5844, 0.0941, 0.8748], ["O", 0.1955, 0.8291, 0.899], ["O", 0.6318, 0.5684, 0.7085], ["Sc", 0.985, 0.9976, 0.5746], ["O", 0.5974, 0.1826, 0.7723], ["Sc", 0.4478, 0.2165, 0.8831], ["O", 0.3273, 0.906, 0.9738], ["Y", 0.9511, 0.2859, 0.5494], ["O", 0.0122, 0.2613, 0.699], ["Sc", 0.2289, 0.058, 0.5315], ["O", 0.8125, 0.3145, 0.4985], ["Sc", 0.227, 0.2518, 0.8164], ["O", 0.7913, 0.4296, 0.956], ["Y", 0.072, 0.6322, 0.5694], ["O", 0.3083, 0.8171, 0.6931], ["O", 0.5317, 0.8195, 0.6586], ["Y", 0.0245, 0.041, 0.8063], ["Sc", 0.4874, 0.4938, 0.6815], ["O", 0.0717, 0.0042, 0.5095], ["O", 0.7534, 0.6947, 0.5009], ["O", 0.4885, 0.7275, 0.5623], ["O", 0.742, 0.0333, 0.8121], ["O", 0.5518, 0.1828, 0.954], ["Y", 0.9587, 0.7893, 0.6477], ["O", 0.0583, 0.7572, 0.7068], ["O", 0.423, 0.5705, 0.6308], ["Sc", 0.776, 0.9262, 0.7603], ["Sc", 0.7405, 0.0243, 0.5131], ["O", 0.0309, 0.7224, 0.8471], ["Sc", 0.0476, 0.7503, 0.7693], ["O", 0.7593, 0.375, 0.7675], ["O", 0.2172, 0.2262, 0.5071], ["O", 0.9631, 0.5677, 0.775], ["Sc", 0.569, 0.7416, 0.8284], ["O", 0.1912, 0.641, 0.7735], ["Y", 0.9606, 0.2872, 0.869], ["Y", 0.0985, 0.5439, 0.8312], ["Y", 0.5038, 0.5069, 0.5709], ["O", 0.731, 0.2239, 0.6828], ["Sc", 0.9923, 0.4226, 0.6472], ["Sc", 0.4466, 0.2549, 0.5279], ["Y", 0.5314, 0.0198, 0.81], ["O", 0.4107, 0.3366, 0.4694], ["O", 0.1771, 0.1419, 0.7651], ["O", 0.9126, 0.8809, 0.9695], ["Sc", 0.3518, 0.5565, 0.7832], ["O", 0.6378, 0.1344, 0.4763], ["O", 0.3058, 0.8524, 0.4985], ["Y", 0.2582, 0.9776, 0.7297], ["O", 0.4231, 0.064, 0.5077], ["Sc", 0.6994, 0.3828, 0.7069], ["Y", 0.7534, 0.5013, 0.5109], ["Y", 0.4803, 0.9667, 0.9248], ["Y", 0.5583, 0.1255, 0.7057], ["Sc", 0.2547, 0.7565, 0.9509], ["O", 0.4464, 0.8811, 0.8545], ["O", 0.4419, 0.9847, 0.7448], ["O", 0.9052, 0.9836, 0.6378], ["O", 0.5619, 0.5205, 0.501], ["Y", 0.7525, 0.5928, 0.641], ["O", 0.3437, 0.9346, 0.5855], ["O", 0.0419, 0.2968, 0.9379], ["O", 0.6288, 0.424, 0.6422], ["O", 0.2904, 0.3227, 0.8805], ["O", 0.1335, 0.6476, 0.4938], ["O", 0.2834, 0.5799, 0.9494], ["Y", 0.6989, 0.2761, 0.9218], ["O", 0.5064, 0.3269, 0.7115], ["O", 0.161, 0.893, 0.7886], ["Sc", 0.2202, 0.3039, 0.5696], ["O", 0.9183, 0.2109, 0.8006], ["O", 0.5665, 0.6136, 0.8808], ["Y", 0.2756, 0.79, 0.8352], ["O", 0.3532, 0.3989, 0.553], ["O", 0.5032, 0.4627, 0.8053], ["O", 0.9827, 0.4762, 0.8802], ["O", 0.9583, 0.4989, 0.5196], ["O", 0.3838, 0.5898, 0.7202], ["O", 0.0193, 0.824, 0.5804], ["O", 0.9366, 0.0041, 0.7454], ["O", 0.3836, 0.3744, 0.9707], ["O", 0.3013, 0.3639, 0.7671], ["Y", 0.6911, 0.9081, 0.6455], ["O", 0.8447, 0.1021, 0.5547], ["Y", 0.3917, 0.4918, 0.8996], ["Sc", 0.6634, 0.7254, 0.9208], ["O", 0.7109, 0.0023, 0.7068], ["O", 0.6204, 0.8379, 0.7752], ["Sc", 0.0147, 0.8174, 0.9045], ["O", 0.5637, 0.0901, 0.6339], ["O", 0.1434, 0.4483, 0.6848], ["O", 0.3453, 0.1765, 0.578], ["O", 0.6862, 0.9378, 0.9397], ["O", 0.0871, 0.3632, 0.8103], ["O", 0.7598, 0.3437, 0.8555], ["Sc", 0.8444, 0.7366, 0.843], ["Sc", 0.6706, 0.7427, 0.5542], ["O", 0.5832, 0.3158, 0.5578], ["O", 0.1484, 0.1152, 0.9744], ["O", 0.8495, 0.6865, 0.9094], ["Sc", 0.4706, 0.3116, 0.7764], ["O", 0.1912, 0.6784, 0.6224], ["O", 0.8506, 0.9156, 0.4789], ["Y", 0.9481, 0.5384, 0.9395], ["Y", 0.2076, 0.2759, 0.7108], ["Y", 0.4838, 0.7794, 0.7255], ["O", 0.2882, 0.5867, 0.8497], ["O", 0.312, 0.1233, 0.6799], ["O", 0.6942, 0.8241, 0.8652]]}, "structure_after_r2scan": {"lattice_angstrom": [[11.336, 0.0, 0.0], [0.0, 11.336, 0.0], [0.0, 0.0, 31.158]], "sites_fractional": [["Ga", 0.9859, 0.9741, 0.4574], ["Ga", 0.2611, 0.2687, 0.4515], ["Ga", 0.0238, 0.5374, 0.4671], ["Ga", 0.2269, 0.7462, 0.4638], ["Ga", 0.4996, 0.0432, 0.454], ["Ga", 0.7391, 0.2385, 0.4514], ["Ga", 0.4808, 0.4699, 0.4537], ["Ga", 0.7693, 0.775, 0.4524], ["As", 0.1178, 0.3896, 0.415], ["As", 0.3637, 0.1293, 0.4041], ["As", 0.1203, 0.8671, 0.4103], ["As", 0.3678, 0.6253, 0.4162], ["As", 0.6277, 0.3758, 0.4067], ["As", 0.8826, 0.1227, 0.4109], ["As", 0.6119, 0.8798, 0.4134], ["As", 0.8829, 0.6293, 0.4117], ["Ga", 0.0021, 0.2543, 0.3659], ["Ga", 0.244, 0.9927, 0.3634], ["Ga", 0.0004, 0.7484, 0.3627], ["Ga", 0.2494, 0.5037, 0.3663], ["Ga", 0.5002, 0.2507, 0.3621], ["Ga", 0.748, 0.9991, 0.366], ["Ga", 0.4946, 0.7464, 0.3668], ["Ga", 0.755, 0.5037, 0.3642], ["As", 0.125, 0.125, 0.3184], ["As", 0.375, 0.375, 0.3184], ["As", 0.125, 0.625, 0.3184], ["As", 0.375, 0.875, 0.3184], ["As", 0.625, 0.125, 0.3184], ["As", 0.875, 0.375, 0.3184], ["As", 0.625, 0.625, 0.3184], ["As", 0.875, 0.875, 0.3184], ["Ga", 0.0, 0.0, 0.2729], ["Ga", 0.25, 0.25, 0.2729], ["Ga", 0.0, 0.5, 0.2729], ["Ga", 0.25, 0.75, 0.2729], ["Ga", 0.5, 0.0, 0.2729], ["Ga", 0.75, 0.25, 0.2729], ["Ga", 0.5, 0.5, 0.2729], ["Ga", 0.75, 0.75, 0.2729], ["As", 0.125, 0.375, 0.2274], ["As", 0.375, 0.125, 0.2274], ["As", 0.125, 0.875, 0.2274], ["As", 0.375, 0.625, 0.2274], ["As", 0.625, 0.375, 0.2274], ["As", 0.875, 0.125, 0.2274], ["As", 0.625, 0.875, 0.2274], ["As", 0.875, 0.625, 0.2274], ["Ga", 0.0, 0.25, 0.1819], ["Ga", 0.25, 0.0, 0.1819], ["Ga", 0.0, 0.75, 0.1819], ["Ga", 0.25, 0.5, 0.1819], ["Ga", 0.5, 0.25, 0.1819], ["Ga", 0.75, 0.0, 0.1819], ["Ga", 0.5, 0.75, 0.1819], ["Ga", 0.75, 0.5, 0.1819], ["As", 0.125, 0.125, 0.1364], ["As", 0.375, 0.375, 0.1364], ["As", 0.125, 0.625, 0.1364], ["As", 0.375, 0.875, 0.1364], ["As", 0.625, 0.125, 0.1364], ["As", 0.875, 0.375, 0.1364], ["As", 0.625, 0.625, 0.1364], ["As", 0.875, 0.875, 0.1364], ["Ga", 0.9923, 0.0063, 0.0893], ["Ga", 0.2487, 0.2522, 0.0905], ["Ga", 0.0043, 0.497, 0.0896], ["Ga", 0.2509, 0.7493, 0.0918], ["Ga", 0.504, 0.9991, 0.0901], ["Ga", 0.7531, 0.2452, 0.0873], ["Ga", 0.5016, 0.498, 0.0921], ["Ga", 0.75, 0.749, 0.0908], ["As", 0.1292, 0.3759, 0.0404], ["As", 0.3745, 0.1253, 0.0471], ["As", 0.1229, 0.876, 0.0493], ["As", 0.3797, 0.6243, 0.0462], ["As", 0.6135, 0.3662, 0.0453], ["As", 0.8725, 0.1208, 0.0342], ["As", 0.6324, 0.8747, 0.0434], ["As", 0.8743, 0.6191, 0.0447], ["Ga", 0.0325, 0.2254, 0.9925], ["Ga", 0.2407, 0.0076, 0.0045], ["Ga", 0.9868, 0.7681, 0.0045], ["Ga", 0.2872, 0.4793, 0.9984], ["Ga", 0.474, 0.2557, 0.9967], ["Ga", 0.7755, 0.952, 0.9881], ["Ga", 0.5236, 0.7279, 0.0014], ["Ga", 0.7254, 0.5029, 0.0033], ["O", 0.8659, 0.775, 0.7806], ["O", 0.6891, 0.5531, 0.572], ["Y", 0.1967, 0.6206, 0.6935], ["O", 0.079, 0.3871, 0.5881], ["O", 0.9409, 0.5793, 0.624], ["O", 0.8494, 0.4581, 0.6931], ["Sc", 0.7418, 0.2116, 0.8067], ["Sc", 0.3803, 0.0597, 0.6236], ["Y", 0.6785, 0.2428, 0.612], ["O", 0.1101, 0.147, 0.8602], ["O", 0.541, 0.3608, 0.8908], ["O", 0.4162, 0.704, 0.793], ["O", 0.0945, 0.1246, 0.5748], ["Sc", 0.4367, 0.8759, 0.5347], ["Y", 0.9485, 0.3641, 0.7561], ["O", 0.4902, 0.7668, 0.9447], ["O", 0.6198, 0.9037, 0.5368], ["Sc", 0.1926, 0.1889, 0.9162], ["O", 0.646, 0.6293, 0.98], ["Sc", 0.7571, 0.9907, 0.8798], ["O", 0.713, 0.6124, 0.815], ["O", 0.9188, 0.9138, 0.8645], ["Sc", 0.6376, 0.4691, 0.845], ["O", 0.3386, 0.0951, 0.9138], ["O", 0.0666, 0.6933, 0.9589], ["Y", 0.7869, 0.6157, 0.7459], ["O", 0.3984, 0.1762, 0.8202], ["O", 0.8263, 0.1448, 0.8996], ["Y", 0.8844, 0.0947, 0.6908], ["O", 0.8575, 0.3129, 0.6082], ["Y", 0.3655, 0.7436, 0.6228], ["O", 0.7598, 0.7614, 0.6042], ["O", 0.7901, 0.7378, 0.6874], ["O", 0.5781, 0.083, 0.875], ["O", 0.1881, 0.8167, 0.8991], ["O", 0.6277, 0.5521, 0.7083], ["Sc", 0.978, 0.9834, 0.5741], ["O", 0.5918, 0.1698, 0.7724], ["Sc", 0.4445, 0.2078, 0.8838], ["O", 0.3224, 0.9003, 0.9727], ["Y", 0.9424, 0.2697, 0.5503], ["O", 0.0055, 0.2461, 0.6992], ["Sc", 0.2212, 0.0426, 0.5288], ["O", 0.807, 0.3032, 0.4992], ["Sc", 0.2227, 0.2415, 0.8171], ["O", 0.7885, 0.4232, 0.9562], ["Y", 0.0658, 0.6196, 0.5689], ["O", 0.3026, 0.8056, 0.6927], ["O", 0.5291, 0.7958, 0.6596], ["Y", 0.0218, 0.0311, 0.8071], ["Sc", 0.4815, 0.4807, 0.6817], ["O", 0.0609, 0.9948, 0.5086], ["O", 0.7447, 0.6843, 0.4994], ["O", 0.4801, 0.7157, 0.5616], ["O", 0.7349, 0.0229, 0.8129], ["O", 0.5476, 0.1759, 0.9537], ["Y", 0.9554, 0.7746, 0.647], ["O", 0.0528, 0.7456, 0.7067], ["O", 0.4156, 0.556, 0.6307], ["Sc", 0.7706, 0.9156, 0.762], ["Sc", 0.7325, 0.0144, 0.5124], ["O", 0.0257, 0.712, 0.8456], ["Sc", 0.0419, 0.7407, 0.7693], ["O", 0.755, 0.3592, 0.7662], ["O", 0.212, 0.2125, 0.505], ["O", 0.9577, 0.5544, 0.7743], ["Sc", 0.5627, 0.7315, 0.8292], ["O", 0.1858, 0.6306, 0.7734], ["Y", 0.9548, 0.2777, 0.8691], ["Y", 0.0916, 0.5325, 0.8302], ["Y", 0.4987, 0.4891, 0.5716], ["O", 0.7239, 0.2091, 0.6822], ["Sc", 0.9854, 0.4093, 0.6468], ["Sc", 0.4383, 0.2408, 0.5271], ["Y", 0.525, 0.009, 0.8105], ["O", 0.4057, 0.3293, 0.4688], ["O", 0.1723, 0.1305, 0.766], ["O", 0.9105, 0.8744, 0.9693], ["Sc", 0.3456, 0.5429, 0.7836], ["O", 0.633, 0.1259, 0.4753], ["O", 0.2898, 0.8555, 0.5], ["Y", 0.2511, 0.9655, 0.7296], ["O", 0.4195, 0.0531, 0.5069], ["Sc", 0.6941, 0.3695, 0.706], ["Y", 0.7494, 0.4911, 0.5106], ["Y", 0.4743, 0.9571, 0.9246], ["Y", 0.5539, 0.112, 0.7059], ["Sc", 0.247, 0.749, 0.9521], ["O", 0.4401, 0.8697, 0.8548], ["O", 0.435, 0.9729, 0.7447], ["O", 0.9033, 0.9689, 0.6379], ["O", 0.5562, 0.5099, 0.5021], ["Y", 0.7462, 0.5799, 0.6403], ["O", 0.3427, 0.9203, 0.5869], ["O", 0.0376, 0.2964, 0.9385], ["O", 0.6203, 0.4101, 0.6411], ["O", 0.2866, 0.3143, 0.8806], ["O", 0.1296, 0.6415, 0.4931], ["O", 0.2802, 0.574, 0.9493], ["Y", 0.6954, 0.269, 0.923], ["O", 0.5002, 0.3135, 0.7112], ["O", 0.156, 0.8822, 0.7884], ["Sc", 0.2119, 0.2884, 0.568], ["O", 0.9127, 0.1985, 0.8015], ["O", 0.562, 0.6048, 0.8813], ["Y", 0.2684, 0.777, 0.8354], ["O", 0.3457, 0.3847, 0.5526], ["O", 0.4983, 0.4496, 0.8057], ["O", 0.9745, 0.4675, 0.8791], ["O", 0.9533, 0.4927, 0.518], ["O", 0.3782, 0.5777, 0.7205], ["O", 0.0134, 0.8097, 0.5792], ["O", 0.9315, 0.9929, 0.7464], ["O", 0.3787, 0.3679, 0.9706], ["O", 0.2959, 0.3528, 0.7675], ["Y", 0.6857, 0.8888, 0.6474], ["O", 0.8364, 0.0885, 0.5553], ["Y", 0.3869, 0.4837, 0.8998], ["Sc", 0.6611, 0.7184, 0.9215], ["O", 0.7066, 0.9882, 0.7077], ["O", 0.6136, 0.8274, 0.7756], ["Sc", 0.0072, 0.8046, 0.9042], ["O", 0.5553, 0.074, 0.6344], ["O", 0.1344, 0.4351, 0.6856], ["O", 0.3368, 0.1619, 0.577], ["O", 0.6835, 0.9271, 0.9395], ["O", 0.0817, 0.3513, 0.8099], ["O", 0.7526, 0.3328, 0.8556], ["Sc", 0.8386, 0.724, 0.8429], ["Sc", 0.6618, 0.7296, 0.5535], ["O", 0.574, 0.2985, 0.5581], ["O", 0.1458, 0.1138, 0.9754], ["O", 0.8479, 0.6779, 0.9093], ["Sc", 0.465, 0.2993, 0.7765], ["O", 0.1828, 0.6665, 0.6231], ["O", 0.8428, 0.9087, 0.4776], ["Y", 0.948, 0.5253, 0.9399], ["Y", 0.2004, 0.2628, 0.7114], ["Y", 0.4749, 0.7679, 0.7267], ["O", 0.2812, 0.5742, 0.8493], ["O", 0.3003, 0.1106, 0.6798], ["O", 0.6899, 0.8139, 0.865]]}, "definitions": "The barrier for holes is the channel's valence edge less the insulator's, and that for electrons is the insulator's conduction edge less the channel's. By our own rule, the glass's valence edge passes over one filled level for every 20 anions, which in oxides usually puts it 0.2 to 0.7 eV under the highest, and with nitrogen can put it further. Its conduction edge passes over up to as many empty levels that are spread over fewer than ten atoms.", "run_times": ["r²SCAN and HSE06 on the channel's crystal in our DFT code (8 atoms): 46 s on 16 vCPUs (Intel Xeon).", "melt, quench and vibrations of the glass with PET-MAD, 6 runs (100 atoms): 1,968 to 2,043 s each on 4 vCPUs (AMD EPYC).", "r²SCAN relaxation of the glass in our DFT code, 6 runs (100 atoms): 74 to 296 s each on 16 vCPUs (AMD EPYC).", "levels of the glass in our DFT code, once with HSE06 and twice with dielectric-dependent PBE0, 6 runs (100 atoms): 212 to 437 s each on 16 vCPUs (AMD EPYC, Intel Xeon).", "melt and quench of the insulator on the channel with PET-MAD, 10 runs (230 atoms): 537 to 1,473 s each on 16 vCPUs (AMD EPYC, Intel Xeon).", "r²SCAN relaxation of the stack in our DFT code, 10 runs (230 atoms): 190 to 780 s each on 16 vCPUs (AMD EPYC, Intel Xeon)."]}